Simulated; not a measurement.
{"formula": "VNi2Pt5", "space_group": "Pbam", "property": "plasma frequency and Fermi velocity", "method": {"name": "r²SCAN", "program": "The DFT code and BoltzTraP2 26.3.1", "known_error": "In our tests on 28 metals, its plasma frequencies missed the measured ones by 13% in the median and were mostly too high, most of all in the magnets Fe and FeSn, at 1.7 and 2.6 times the measured."}, "notes": ["BoltzTraP2 interpolated the bands from 2771 irreducible k-points. The sums over the Fermi surface are at 300 K, without spin–orbit coupling. The plasma frequency is Drude's, unscreened. All electrons are taken to have one mean free path λ, which isn't calculated. Correlations that make electrons heavier are left out.", "These are the figures of the magnetic order that is given, and can change much with that order.", "The remaining notes are on the crystal's structure and ground state.", "r²SCAN can give a metal moments that are too large, or that the real one lacks, and can choose the wrong order."], "caution": "The crystal's structure or ground state is in some doubt; see the notes after the results.", "values": {"plasma_frequency_eV": 3.7, "rms_fermi_velocity_1e5_m_per_s": 2.74, "resistivity_times_mean_free_path_1e-16_ohm_m2": 11.9, "lowest_plasma_frequency_eV": 2.87, "highest_plasma_frequency_eV": 4.48, "resistivity_times_mean_free_path_along_best_axis_1e-16_ohm_m2": 9.06, "resistivity_times_mean_free_path_along_worst_axis_1e-16_ohm_m2": 17.7, "spin_polarisation_of_current_percent": 5}, "structure": {"cell": {"a": 5.379, "b": 10.796, "c": 3.838}, "sites": [["V", "2a", 0, 0, 0], ["Ni", "4h", 0.2408, 0.3756, 0.5], ["Pt", "2c", 0, 0.5, 0], ["Pt", "4g", 0.0197, 0.7599, 0], ["Pt", "4h", 0.2363, 0.1169, 0.5]], "relaxed_in": "r²SCAN", "starting_structure": "a calculated one from the Alexandria database"}, "ground_state": {"method": "r²SCAN", "program": "dft", "energy_above_hull_meV_per_atom": 41, "magnetic_order": "ferrimagnetic", "kind_of_order_is_decided_in_this_method": false}, "notes_on_the_results": {"notes": ["The plasma frequency is 4.48 eV along a, 3.58 along c and 2.87 along b, with a root mean square of 3.70.", "The resistivity times λ is 9.06 × 10⁻¹⁶ Ω m² along a, 11.8 along c and 17.7 along b, with a harmonic mean of 11.9.", "The mean plasma frequency is 2.69 eV for the majority spin and 2.54 eV for the minority spin, which add in squares. In these sums the two spins have 0.23 and 0.74 states per eV and atom, with root-mean-square velocities of 4.08 and 2.16 × 10⁵ m/s. With one relaxation time, the current's spin polarisation is 5%, in favour of the majority spin.", "The remaining notes are on the crystal's structure and ground state.", "The magnetic order is undecided, since the lowest states are too close to rank with confidence."]}, "run_times": {"this_property": ["r²SCAN single point with band energies, 26 runs (16 atoms, 420 k-points, spin-polarised): from 50 s (bands at 70 k-points) to 3.6 min (bands at 277 k-points) on 16 vCPUs, summing to 46 min.", "BoltzTraP2, band interpolation and Boltzmann transport, 5 runs (16 atoms): from 9 s (27 bands, 70 irreducible k-points) to 63 s (28 bands, 2,771 irreducible k-points) on 4 vCPUs (Intel Xeon), summing to 1.8 min.", "Together these used 12 vCPU-hours."]}}